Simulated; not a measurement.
{"formula": "Ga4Sb3As", "space_group": "P-43m", "property": "shifts of the vibrations at Γ with pressure", "method": {"name": "harmonic modes at Γ, from force constants by displacements in r²SCAN+rVV10, in cells with 1% less and more volume, with the shape and atoms relaxed", "program": "The DFT code, with our own scripts for the modes and their slopes", "known_error": "In our tests on 14 insulators without moments, half of 62 measured slopes, all under 10 cm⁻¹ per GPa, were met within 0.4, and nine in ten within 1.1."}, "notes": ["A Grüneisen parameter is −d ln ν/d ln V, and a slope is that times the frequency over the bulk modulus, both at zero pressure and 0 K.", "In our tests, two codes' Grüneisen parameters differed by up to 0.15 for lines above 170 cm⁻¹, and mostly by up to 0.4 for those from 90 to 150, and none under 90 was compared. For a line near 90 cm⁻¹ that pressure softens fast, they were −5.9 and −4.4.", "Polar modes are taken at their transverse frequencies.", "The values leave out spin–orbit coupling.", "The remaining notes are on the crystal's structure and ground state.", "With spin–orbit coupling a gap in r²SCAN+rVV10 is usually too narrow, so it needn't be nearer the real one than the gap without."], "caution": "The crystal's structure or ground state is in some doubt; see the notes after the results.", "values": {"highest_mode_slope_cm-1_per_GPa": 5.4, "highest_mode_gruneisen_parameter": 1.34, "least_gruneisen_parameter_of_modes_from_50_cm-1": -1.6, "modes": [{"frequency_cm-1": 60, "symmetry": "T1", "allowed_in": "neither Raman nor infrared", "gruneisen_parameter": -1.6, "slope_cm-1_per_GPa": -1.6, "kinetic_energy_and_motion": "Sb 58%, Ga 42%"}, {"frequency_cm-1": 62, "symmetry": "T2", "allowed_in": "Raman and infrared", "gruneisen_parameter": -1.5, "slope_cm-1_per_GPa": -1.6, "kinetic_energy_and_motion": "Ga 48%, Sb 33%, As 18%"}, {"frequency_cm-1": 175, "symmetry": "T2", "allowed_in": "Raman and infrared", "gruneisen_parameter": 1.23, "slope_cm-1_per_GPa": 3.6, "kinetic_energy_and_motion": "Sb 74%, As 21%"}, {"frequency_cm-1": 209, "symmetry": "A1", "allowed_in": "Raman", "gruneisen_parameter": 1.22, "slope_cm-1_per_GPa": 4.3, "kinetic_energy_and_motion": "Ga 100%; stretches Ga–As"}, {"frequency_cm-1": 215, "symmetry": "T1", "allowed_in": "neither Raman nor infrared", "gruneisen_parameter": 1.63, "slope_cm-1_per_GPa": 5.9, "kinetic_energy_and_motion": "Ga 58%, Sb 42%; stretches Ga–Sb"}, {"frequency_cm-1": 218, "symmetry": "E", "allowed_in": "Raman", "gruneisen_parameter": 0.98, "slope_cm-1_per_GPa": 3.6, "kinetic_energy_and_motion": "Ga 100%; stretches Ga–Sb"}, {"frequency_cm-1": 219, "symmetry": "T2", "allowed_in": "Raman and infrared", "gruneisen_parameter": 1.64, "slope_cm-1_per_GPa": 6.1, "kinetic_energy_and_motion": "Ga 53%, Sb 27%, As 19%; stretches Ga–Sb"}, {"frequency_cm-1": 237, "symmetry": "T2", "allowed_in": "Raman and infrared", "gruneisen_parameter": 1.34, "slope_cm-1_per_GPa": 5.4, "kinetic_energy_and_motion": "Ga 55%, As 31%; stretches Ga–As and Ga–Sb"}], "bulk_modulus_GPa": 59}, "structure": {"cell": {"a": 5.993}, "sites": [["Ga", "4e", 0.241, 0.241, 0.241], ["Sb", "3c", 0, 0.5, 0.5], ["As", "1a", 0, 0, 0]], "relaxed_in": "r²SCAN+rVV10", "starting_structure": "an ordered model of a disordered alloy, made by putting other elements into a structure from the Materials Project or the Crystallography Open Database and relaxing it with the learned potential PET-OMat"}, "ground_state": {"method": "r²SCAN+rVV10", "program": "dft", "energy_above_hull_meV_per_atom": 24, "magnetic_order": "none"}, "notes_on_the_results": {"notes": ["A separate calculation of its harmonic spectrum, by frozen waves, found no imaginary mode at its own wavevectors.", "The remaining notes are on the crystal's structure and ground state.", "In r²SCAN+rVV10, a gap as narrow as this crystal's is often half the real one, or less."]}, "run_times": {"this_property": ["r²SCAN+rVV10 relaxation in a fixed cell, 3 runs (8 atoms, 256 k-points): from 5 s (1 step) to 8 s (2 steps) on 16 vCPUs (AMD EPYC), summing to 18 s.", "r²SCAN+rVV10 finite-difference Γ-point phonons with their ground state, 4 runs (8 atoms): from 36 s (256 k-points) to 1.9 min (686 k-points) on 16 vCPUs (AMD EPYC), summing to 5.6 min.", "Together these used 94 vCPU-minutes."]}}